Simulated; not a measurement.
{"fragment": "Al(CH3)3", "formula": "AlC3H9", "covered_by": "CH3*, 5 in the cell, or 5.3 a nm²", "face": "NiAl(110)", "about": "Part of a network of reactions for the thermal atomic layer deposition of NiAl on itself. The slab was cut from the crystal at rev-vdW-DF2's lattice (a = 2.881 Å), and is 6.2 Å thick, with its lowest 50% of atoms held and Al and Ni outermost. In rev-vdW-DF2 it had the lowest surface energy of 8 endings of 5 low-index faces that aren't polar, each in its smallest cell, at chemical potentials midway between those of the film's equilibria with its two neighbouring solids. In rev-vdW-DF2's tests of this slab with Cl, CO and an adatom, a finer k-mesh than the energies' moved an energy of adsorption by up to 0.02 eV (1.2%), a wider cell (where the site was the same) by 0.01 eV (1.1%), and more held layers by 0.04 eV (2.9%), where the percentages are of those energies' mean size.", "method": "Plane-wave PAW DFT in our DFT code. rev-vdW-DF2 made the structures and vibrations, from starts that learned potentials proposed, and r²SCAN+rVV10, optB88-vdW and RPBE are single points on those structures. optB88-vdW is close kin to rev-vdW-DF2, so their agreement shows little. RPBE has no dispersion, so it binds large fragments too weakly, to the slab and to each other. A star marks what is adsorbed. Energies are electronic, with no zero-point energy unless they say so. PET-MAD ran with D3 dispersion. The slab is Al32Ni32, with its lowest 32 atoms held, in a cell of 0.94 nm² by 25 Å, with a dipole correction. Its k-mesh is 2×2 shifted for structures and 3×3 for energies, which are extrapolated from a Gaussian smearing of 0.2 eV. Each energy had a search for lower electronic states. rev-vdW-DF2's also tested for a magnet, and the other methods have spin only where it found one. In a bond or a structure the slab's atoms are marked (s) and the layer's (l), and z is from the slab's highest atom under the layer alone. Atoms count as bonded within 1.22 times the sum of their covalent radii plus 0.1 Å, and hollows of different stacking aren't told apart. Wavenumbers are with the slab held still, so by the reduced mass the stretch of a bond to one of its atoms is too low, by up to about half where that atom is much the lighter. The layer is held still too, so the stretch of a heavy atom's bond to one of its light atoms can be several times too low. The layer's copies are spectators, and whatever the equation names is added to them. Every structure has that same count, which stay whole on the slab but are arranged anew, and its energy is taken against the layer alone, as its own search arranged it, which needn't be the lowest way. What is added can squeeze the spectators into the rest of a small cell, which can cost more than on a wide face at this coverage. Only a metal atom that is added, bare or in a complex, may bond to spectators, and not if one of its ligands is their like. Any other bond to one counts as another species, and so as another step. Whether such a layer would form, or last at a process's temperature, isn't tested here.", "the_layer_alone_in_rev-vdW-DF2": {"copies_by_their_bonds": {"C to 1 Al and 2 Ni": 2, "C to 1 Al": 2, "C to 1 Al and 1 Ni": 1}}, "known_errors": ["Against 9 binding energies of H, O and small molecules on Ru, Rh and Ir, derived from measurements, the mean absolute error was 0.33 eV (29% of the mean size) in rev-vdW-DF2, 0.49 (43%) in r²SCAN+rVV10, 0.33 (29%) in optB88-vdW and 0.29 (25%) in RPBE. In rev-vdW-DF2, all of them were too strong. RPBE's error is mostly that of NH₃ and two alkanes, which it binds too weakly or not at all. In rev-vdW-DF2, 7 differences between them of over 0.2 eV (0.61 on average) were 25% off, and 100% had the right sign. So rev-vdW-DF2 missed our pass mark (0.2 eV and 25%, with differences under 50% off and 85% right in sign). Trends between faces are barely tested. No measured case had a halogen, a precursor or a large ligand, or was on Mo or a compound.", "In all 26 whole reactions that were checked against tabulated enthalpies (of metal halides, carbonyls and RuO₄), all four methods put the way from the gaseous precursor to the film too far uphill, by a mean 1.6 to 1.9 eV a molecule (47% to 57% of the mean size). Their spread doesn't show this error, and how it's shared among the steps is unknown.", "That check is of clean faces. Among spectators only two values were checked, water's binding among O on Ru and CO's barrier to burning among O on Rh (with 0.44 of a layer, against the measured 0.5), and the mean absolute error was 0.18 eV (20% of the mean size) in rev-vdW-DF2, 0.33 (37%) in r²SCAN+rVV10, 0.18 (21%) in optB88-vdW and 0.27 (30%) in RPBE. These are too few for a pass.", "A lower arrangement may exist. A fragment that is no step's reactant has seldom had such a start.", "Of 161 random states and tops on covered faces, a search twice as long from another seed found one lower by over 0.1 eV for 29 (18%), by 1.12 eV at most, and only a higher one for 25. It found one for 1 of the 2 that had none.", "In 14 random cases with no spin in the narrower cells, VASP's r²SCAN+rVV10 gave the saddles' heights over their two ends within 0.008 eV of this program's on average (1.0% of their mean size), and 0.04 eV at worst."], "search": "The learned potential PET-MAD relaxed 56 starts, and then 32 changes to the lowest. The starts brought the free molecule down onto the layer or into a hole in it, or took its poses from the clean face, so a lower form may lie behind a barrier. Some were set aside, as it bonded to a spectator (4 starts). Another learned potential relaxed the lowest again. DFT relaxed 6 of the proposed structures.", "reaction": "Al(CH3)3(g) → Al(CH3)3*", "its_energy_eV": {"covered": {"rev-vdW-DF2": -0.93, "r²SCAN+rVV10": -1.13, "optB88-vdW": -1.01, "RPBE": 0.46, "range": "1.59 eV, 180% of their mean size (0.20 eV without RPBE)", "signs": "differ, but only by RPBE's"}, "clean": {"rev-vdW-DF2": -0.91, "r²SCAN+rVV10": -1.08, "optB88-vdW": -0.93, "RPBE": 0.05}}, "rise_from_the_clean_face_eV": {"rev-vdW-DF2": -0.02, "r²SCAN+rVV10": -0.05, "optB88-vdW": -0.08, "RPBE": 0.41, "range": "0.49 eV, 350% of their mean size (0.06 eV without RPBE)", "signs": "differ, but only by RPBE's"}, "entrance": "PET-MAD pressed the molecule through the layer onto the slab and lifted it off in several ways, and DFT relaxed only the highest point of the lowest one or two, with the height of its centre held and springs that keep its bonds from stretching far, which can raise it. A point whose layer then moved by over 0.8 Å is passed over, so the easiest way in may be lower. It lay 3.4 Å from the slab, and at -0.12 eV against the free molecule in rev-vdW-DF2. So no clear barrier over the gas was seen, but the potential may hide one further in. The layer moved by up to 0.5 Å in that relaxation, so a point further in may lie higher.", "in_rev-vdW-DF2": {"bonded": "Al to 1 Al and 1 Ni; C to 1 Al", "bonded_on_the_clean_face": "Al to 2 Al and 2 Ni; C to 1 Al", "bonds_to_the_slab_Å": {"Al1–Ni(s)": [2.41], "Al1–Al(s)": [2.85], "C6–Al(s)": [2.18]}, "own_bonds_Å": {"Al1–C2": 1.99, "Al1–C6": 2.31, "Al1–C10": 2.0}, "bader_charge_e": -0.14, "bader_charges_e": {"Al1": 2.14, "C2": -0.67, "C6": -0.79, "C10": -0.69}, "work_function_eV": {"the_layer_alone": 4.12, "with_it": 4.29}, "wavenumbers_cm-1": "63 80 90 117 125 136 167 175 217 223 239 271 352 509 544 559 585 605 644 651 689 1165 1176 1190 1368 1386 1389 1396 1398 1415 2870 2907 2910 2965 2980 2981 2995 2996 3033", "to_the_nearest_spectators_Å": ["H9–H(l) 1.87", "H7–H(l) 2.13", "H4–H(l) 2.23"], "structure_Å": "Al1 0.00 0.00 1.93; C2 0.32 1.62 3.03; H3 -0.01 1.43 4.07; H4 1.39 1.89 3.07; H5 -0.21 2.52 2.68; C6 -2.28 0.18 2.20; H7 -2.47 1.19 2.58; H8 -1.79 -0.39 3.02; H9 -3.25 -0.34 2.14; C10 0.56 -1.61 2.98; H11 0.20 -1.53 4.01; H12 0.26 -2.60 2.60; H13 1.67 -1.63 3.04; Al(s) -2.10 0.25 0.03; Ni(s) 0.37 0.17 -0.45; H(l) -5.06 -0.21 1.66; H(l) -2.69 3.09 1.63; H(l) 3.44 2.28 2.28"}, "run_times": ["a search for a fragment's layers with the learned potential PET-MAD (128 atoms): 3,520 s on 16 vCPUs (AMD EPYC).", "anneals by molecular dynamics, and relaxations with a learned potential, and not DFT (84 atoms): 90 s on one shared H100.", "relaxations with a learned potential, and not DFT, 2 runs (84 to 97 atoms): 2 s each on one shared H100.", "rev-vdW-DF2 relaxation of a slab in our DFT code, 11 runs (84 to 97 atoms): 40 to 593 s each on 16 vCPUs (AMD EPYC, Intel Xeon).", "rev-vdW-DF2 single point on a slab in our DFT code, with a search for lower electronic states, 8 runs (84 to 97 atoms): 19 to 723 s each on 16 vCPUs (AMD EPYC, Intel Xeon).", "a search for a fragment's poses with the learned potential PET-MAD (77 atoms): 284 s on 16 vCPUs (AMD EPYC).", "a search for a fragment's poses among spectators with the learned potential PET-MAD (97 atoms): 740 s on 16 vCPUs (AMD EPYC).", "r²SCAN+rVV10 single point on a slab in our DFT code, with a search for lower electronic states, 4 runs (84 to 97 atoms): 84 to 195 s each on 16 vCPUs (AMD EPYC, Intel Xeon).", "optB88-vdW single point on a slab in our DFT code, with a search for lower electronic states, 4 runs (84 to 97 atoms): 32 to 148 s each on 16 vCPUs (AMD EPYC, Intel Xeon).", "RPBE single point on a slab in our DFT code, with a search for lower electronic states, 4 runs (84 to 97 atoms): 22 to 59 s each on 16 vCPUs (AMD EPYC, Intel Xeon).", "rev-vdW-DF2 force constants of an adsorbate by finite differences in our DFT code, 3 runs (97 atoms): 229 to 571 s each on 16 vCPUs (AMD EPYC, Intel Xeon).", "rev-vdW-DF2 relaxation with a molecule's height held in our DFT code, with the learned potential PET-MAD choosing the steps, 2 runs (97 atoms): 105 to 142 s each on 16 vCPUs (AMD EPYC, Intel Xeon)."]}